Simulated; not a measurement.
{"formula": "YF3", "space_group": "P6_3/m", "property": "point defect", "of": {"defect": "interstitial Y"}, "method": {"name": "DD-RSH-CAM supercell at one k-point, with the atoms held where r²SCAN left them after a search in PBEsol, and corrected for its size", "program": "VASP 6.6.1, with our DFT code for the band gap and the permittivities, and pydefect 0.10.1 for the correction"}, "notes": ["Charges from +3 to −3 were calculated, in a supercell of 72 atoms whose images lie 10.2 Å apart. There, at one mean-value k-point, away from Γ, VASP relaxed 18 defect structures with PBEsol, and then, with r²SCAN, the best at each charge that the defect held. A relaxation stops, often at its first step in the second functional, once it is predicted to gain under 4 meV more in the first or 8 meV in the second, and that gain is counted. One that runs out of steps may have up to 50 meV left. The size correction (after Kumagai and Oba) uses a static permittivity of 6.4 to 9.0 by axis.", "Each charge's spin was chosen at a k-point that splits degenerate levels, and in PBEsol unless another came close there, so a higher one may be the true one. Only the nearest neighbours are listed, so longer bonds may be left out.", "The remaining notes are on the crystal's structure and ground state.", "The gap of a halide in r²SCAN is typically 25 to 35% too narrow, by our tests."], "caution": "Some of these results are doubtful; see the notes after them.", "structure": {"cell": {"a": 5.872, "c": 3.576}, "sites": [["Y", "2c", "1/3", "2/3", 0.25], ["F", "6h", 0.4053, 0.0855, 0.25]], "relaxed_in": "r²SCAN", "starting_structure": "a calculated one from the Open Quantum Materials Database"}, "values": {"host_band_gap_eV": 14.29, "stable_charges": null, "transition_levels": [{"charges": "+3/+2", "above_valence_band_eV": 10.64, "below_conduction_band_eV": 3.65}, {"charges": "+2/0", "above_valence_band_eV": 11.03, "below_conduction_band_eV": 3.25}, {"charges": "0/-2", "above_valence_band_eV": null, "below_conduction_band_eV": null}, {"charges": "-2/-3", "above_valence_band_eV": 12.33, "below_conduction_band_eV": 1.96}]}, "ground_state": {"method": "r²SCAN", "program": "our DFT code", "energy_above_hull_meV_per_atom": 18, "magnetic_order": "none"}, "notes_on_the_results": {"notes": ["VASP then ran DD-RSH-CAM on seven of the defect's structures and on the perfect cell, with the atoms held. Those are the states that were stable in r²SCAN or might become so, and the hybrid hasn't tested any other charge. The valence-band top is the perfect cell's highest level, moved by r²SCAN's step from its k-point to the true top, and the gap of 14.3 eV is DD-RSH-CAM's by our DFT code. DD-RSH-CAM's share of exact exchange falls from 100% at short range to 42% at long range, which is the inverse of the crystal's electronic permittivity, and is half way between at 0.3 Å.", "The study in r²SCAN has these doubts. The closed shell at a charge of −1 came out unstable beside a stable open one, from whose structure it wasn't started. So a lower form or spin of it may have been missed, and its energy and levels aren't settled. The hybrid ran only on its structures, so a level beside a charge of −1 isn't settled here either.", "As the Fermi level rises through the gap, the defect's charge seems to go from +3 to +2, then 0, then −2, then −3. (+3/+2) lies 10.64 eV above the valence-band top and 3.65 eV below the conduction-band bottom. (+2/0) lies 11.03 eV above the valence-band top and 3.25 eV below the conduction-band bottom. It takes more than one electron at once (negative U), and there the charge +1 lies 0.15 eV higher. (0/−2) isn't settled, and came out 12.24 eV above the valence-band top and 2.05 eV below the conduction-band bottom. It takes more than one electron at once (negative U), and there the charge −1 lies 1.40 eV higher. (−2/−3) lies 12.33 eV above the valence-band top and 1.96 eV below the conduction-band bottom.", "Counting from the valence-band top, the study from r²SCAN's energies, in HSE06's gap of 10.4 eV, has (+3/+2) at 7.87 eV; (+2/+1) at 8.15 eV; (+1/0) at 8.21 eV; (0/−3) at 9.58 eV. That puts (+3/+2) 2.56 eV, (+2/+1) 2.28 eV, (+1/0) 2.22 eV and (0/−3) 0.85 eV below HSE06's conduction-band bottom. Not all of that study's levels are settled.", "At a charge of +3, it has 9 F at 2.23 to 2.38 Å. At a charge of +2, with one unpaired electron and 86% of the atoms' spin on one Y, it has 6 F at 2.24 to 2.30 Å. At a charge of 0, with one unpaired electron and 62% of the atoms' spin on two Y, it has 6 F at 2.09 to 2.51 Å, and one F atom has moved 2.2 Å off its site. At a charge of −2, with one unpaired electron and 73% of the atoms' spin on three Y, it has 5 F at 2.11 to 2.46 Å, and 2 F atoms have moved 2.1 to 2.5 Å off their sites. At a charge of −3, it has 5 F at 2.13 to 2.50 Å, and 2 F atoms have moved 2.2 to 2.5 Å off their sites.", "At a charge of −3, DD-RSH-CAM leaves a force of 1.0 eV/Å, net of any in the perfect cell, on an atom, so that state might gain up to some tenths of an eV by relaxing.", "In the study in r²SCAN, the last electron at a charge of −3 is bound hardly more deeply, if at all, than one that traps itself in the perfect crystal, which gains 0.99 eV with its self-interaction avoided. So it may belong or pass to the host, and that charge may not be stable. In our tests on seven alkali halides, DD-RSH-CAM's gap was within 0.45 eV of the measured one in five, and 0.8 and 1.3 eV too wide in the two fluorides. So this gap may be too wide, and levels may lie nearer one edge or both than is given.", "The remaining notes are on the crystal's structure and ground state.", "The crystal lies 18 meV per atom above another structure of this formula, a measured one (COD 4124705) in space group Pnma."], "on_the_method": {"known_error": "This sort of defect wasn't checked systematically, but donors' levels deeper than 0.1 eV were 0.4 eV from measured ones on average, and anion vacancies' 0.2 eV."}}, "run_times": {"this_property": ["Our DFT code, r²SCAN DFPT permittivity and Born charges with their ground state (8 atoms, 112 k-points, further k-points of its own for the field's response): 10 s on 4 vCPUs (AMD EPYC).", "Our DFT code, RPA@r²SCAN dielectric matrix at one q-point with its ground state (8 atoms, 12 k-points, 959 empty bands, 150 eV screening cutoff): 11 s on 16 vCPUs (Intel Xeon).", "Our DFT code, DD-RSH-CAM single point (8 atoms, 96 k-points): 15 s on 16 vCPUs (Intel Xeon).", "Our DFT code, DD-RSH-CAM's screened stand-in single point with band energies (8 atoms, 96 k-points, bands at 1 k-point): 17 s on 16 vCPUs (AMD EPYC).", "Our DFT code, r²SCAN single point (8 atoms, 112 k-points): 5 s on 4 vCPUs (AMD EPYC).", "Our DFT code, HSE06 single point with band energies (8 atoms, 96 k-points, bands at 1 k-point): 14 s on 16 vCPUs (AMD EPYC).", "Our DFT code, r²SCAN single point with band energies (8 atoms, 200 k-points, bands at 4 k-points): 6 s on 4 vCPUs (AMD EPYC).", "Our DFT code, r²SCAN DFPT Γ-point phonons, permittivity and Born charges with their ground state (8 atoms, 112 k-points, further k-points of its own for the field's response): 13 s on 16 vCPUs (AMD EPYC).", "pydefect, finite-size charge corrections, 29 runs: 2 to 3 s each on 4 vCPUs, summing to 71 s.", "Its runs, timed or not, include those on the perfect crystal, and the semilocal search for the defect's structures."]}}